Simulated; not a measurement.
{"formula": "TiSnO4", "space_group": "I4_1md", "property": "electric field gradients and quadrupole couplings", "method": {"name": "r²SCAN", "program": "dft", "known_error": "In our tests on 74 crystals, 83 quadrupole couplings of various elements lay typically 10% from the measured ones, and within 25% four times in five, though small ones can be far off."}, "notes": ["The gradients are for atoms at rest. Vzz is the tensor's principal value of largest size. A coupling is the size of eQVzz/h, for the isotope's tabulated quadrupole moment Q (Stone, IAEA, INDC(NDS)-0833, 2021). A site's number counts its element's sites in the structure's order.", "Spin–orbit coupling is left out, which can move the gradients at and beside Sn. In our tests it moved some heavy elements' by next to nothing, and Bi's in Bi₂Se₃ by over half.", "The remaining notes are on the crystal's structure and ground state.", "The gap in r²SCAN is typically 20 to 30% too narrow, by our tests."], "caution": "Some of these results are doubtful; see the notes after them.", "structure": {"cell": {"a": 6.618, "c": 6.177}, "sites": [["Ti", "4a", 0, 0, 0], ["Sn", "4a", 0, 0, 0.4978], ["O", "8b", 0, 0.1932, 0.7589], ["O", "8b", 0, 0.1965, 0.2363]], "relaxed_in": "r²SCAN", "starting_structure": "a calculated one from the Alexandria database"}, "values": {"sites": {"Ti": {"Vzz_1e21_V_per_m2": -2.7, "asymmetry": 0.27, "Vzz_axis": "along c", "isotope": "49Ti", "quadrupole_coupling_size_MHz": 16.1, "highest_NQR_line_MHz": 3.43}, "Sn": {"Vzz_1e21_V_per_m2": 5.92, "asymmetry": 0.18}, "O1": {"Vzz_1e21_V_per_m2": -7.74, "asymmetry": 0.61, "isotope": "17O", "quadrupole_coupling_size_MHz": 4.79, "highest_NQR_line_MHz": 1.35}, "O2": {"Vzz_1e21_V_per_m2": -4.71, "asymmetry": 0.86, "isotope": "17O", "quadrupole_coupling_size_MHz": 2.92, "highest_NQR_line_MHz": 0.789}}}, "ground_state": {"method": "r²SCAN", "program": "dft", "energy_above_hull_meV_per_atom": 49, "magnetic_order": "none"}, "notes_on_the_results": {"notes": ["Where the asymmetry is near 1, Vzz's sign and axis say little.", "The remaining notes are on the crystal's structure and ground state.", "Another structure of this formula, one from the Materials Project in space group Cmmm, lies 24 meV per atom below the crystal."]}, "run_times": {"this_property": ["r²SCAN single point with electric field gradients (12 atoms, 256 k-points): 9 s on 4 vCPUs (AMD EPYC)."]}}